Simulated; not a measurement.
{"formula": "Ba3Sr4(BO3)3F5", "space_group": "P6_3mc", "property": "electric field gradients and quadrupole couplings", "method": {"name": "r²SCAN", "program": "dft", "known_error": "In our tests on 74 crystals, 83 quadrupole couplings of various elements lay typically 10% from the measured ones, and within 25% four times in five, though small ones can be far off."}, "notes": ["The gradients are for atoms at rest. Vzz is the tensor's principal value of largest size. A coupling is the size of eQVzz/h, for the isotope's tabulated quadrupole moment Q (Stone, IAEA, INDC(NDS)-0833, 2021). A site's number counts its element's sites in the structure's order.", "The remaining notes are on the crystal's structure and ground state.", "A crystal with this formula and space group has been made, but this one began from another, predicted structure, and needn't have the same arrangement of atoms.", "The gap in r²SCAN is typically 20 to 30% too narrow, by our tests."], "structure": {"cell": {"a": 10.731, "c": 7.049}, "sites": [["Ba", "6c", 0.1409, 0.8591, 0], ["Sr", "2b", "1/3", "2/3", 0.2306], ["Sr", "6c", 0.4642, 0.5358, 0.6582], ["B", "6c", 0.1889, 0.8111, 0.4383], ["O", "6c", 0.1657, 0.8343, 0.6241], ["O", "12d", 0.0906, 0.402, 0.3444], ["F", "2a", 0, 0, 0.3994], ["F", "2b", "1/3", "2/3", 0.579], ["F", "6c", 0.4223, 0.5777, 0.9831]], "relaxed_in": "r²SCAN", "starting_structure": "a calculated one from the Materials Project"}, "values": {"sites": {"Ba": {"Vzz_1e21_V_per_m2": 9.34, "asymmetry": 0.12, "isotope": "137Ba", "quadrupole_coupling_size_MHz": 53.3, "highest_NQR_line_MHz": 26.7}, "Sr1": {"Vzz_1e21_V_per_m2": -7.07, "asymmetry": 0.0, "isotope": "87Sr", "quadrupole_coupling_size_MHz": 52.1, "highest_NQR_line_MHz": 8.69}, "Sr2": {"Vzz_1e21_V_per_m2": 5.11, "asymmetry": 0.54, "isotope": "87Sr", "quadrupole_coupling_size_MHz": 37.7, "highest_NQR_line_MHz": 6.13}, "B": {"Vzz_1e21_V_per_m2": 2.59, "asymmetry": 0.03, "Vzz_axis": "at 90° to its shortest bond (to O)", "isotope": "11B", "quadrupole_coupling_size_MHz": 2.54, "highest_NQR_line_MHz": 1.27}, "O1": {"Vzz_1e21_V_per_m2": -6.49, "asymmetry": 0.31, "isotope": "17O", "quadrupole_coupling_size_MHz": 4.02, "highest_NQR_line_MHz": 1.18}, "O2": {"Vzz_1e21_V_per_m2": -5.74, "asymmetry": 0.44, "isotope": "17O", "quadrupole_coupling_size_MHz": 3.55, "highest_NQR_line_MHz": 1.03}, "F1": {"Vzz_1e21_V_per_m2": -0.95, "asymmetry": 0.0}, "F2": {"Vzz_1e21_V_per_m2": -0.53, "asymmetry": 0.0}, "F3": {"Vzz_1e21_V_per_m2": -1.79, "asymmetry": 0.76}}}, "ground_state": {"method": "r²SCAN", "program": "dft", "energy_above_hull_meV_per_atom": 0, "magnetic_order": "none"}, "notes_on_the_results": {"notes": ["Among the atoms of B, Vzz lies along 6 different directions.", "By Löwdin's projections, B's p orbital along the axis of Vzz holds 0.59 electrons, and the two across it 0.66 each on average. These counts move charge from anions to cations, so they compare only between sites with like neighbours, and to about 0.03 electron. In our tests an imbalance of under 0.2 electron followed the gradient poorly."]}, "run_times": {"this_property": ["r²SCAN single point with electric field gradients (48 atoms, 96 k-points): 45 s on 16 vCPUs (Intel Xeon).", "r²SCAN single point (48 atoms, 96 k-points): 54 s on 16 vCPUs (Intel Xeon).", "Together these used 26 vCPU-minutes."]}}